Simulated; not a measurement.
{"formula": "Tb", "space_group": "P6_3/mmc", "property": "relaxed structure and ground state", "method": {"name": "RPBE", "program": "our DFT code", "in_general": "The crystal is relaxed with density functional theory in our DFT code, a plane-wave PAW code, using RPBE, a GGA functional, with spin. DFT starts from a learned potential's guess (PET-MAD or PET-OMat) where that lies near the starting structure, and from the starting structure too where the guess goes far. A few collinear magnetic orders are tried wherever a moment survives, and the relaxation keeps the starting symmetry unless such an order lowers it. All this is at 0 K, for perfectly ordered crystals, without zero-point energy, spin–orbit coupling, a Hubbard U or long-range dispersion forces.", "caveats": ["Holding 4f in the core can leave false steps in formation energy against La and Lu, which keep it in the valence. We haven't measured them in RPBE. A frozen 4f shell overstates the lanthanides' contraction. In our r²SCAN tests against measured cells, insulators' volumes were typically 2% too large with Pr or Nd and 1 to 2% too small with Dy to Tm, against 0.5% too large with Y, La or Lu.", "Our PAW files hold the 4f electrons of Tb in the core, as those of a trivalent ion, so its 4f moments and levels are left out unless a method treats that shell by name."]}, "notes": ["Tb is calculated as trivalent, with its 4f electrons held in the core, so their moment and levels are left out. Its PAW file is pslibrary's, regenerated by Quantum ESPRESSO 7.5's atomic code with an added f projector that was set by agreement with VASP.", "Holding 4f in the core can leave false steps in formation energy against La and Lu, which keep it in the valence. We haven't measured them in RPBE. A frozen 4f shell overstates the lanthanides' contraction. In our r²SCAN tests against measured cells, insulators' volumes were typically 2% too large with Pr or Nd and 1 to 2% too small with Dy to Tm, against 0.5% too large with Y, La or Lu."], "values": {"volume_Å3_per_atom": 33.99, "density_g_per_cm3": 7.76, "formation_energy_eV_per_atom": 0.0, "band_gap_eV": 0.0, "magnetic_order_without_4f_moments": "none"}, "structure": {"cell": {"a": 3.695, "c": 5.749}, "sites": [["Tb", "2c", "1/3", "2/3", 0.25]], "relaxed_in": "RPBE", "starting_structure": "a measured one from the Crystallography Open Database", "before_relaxation": {"space_group": "P6_3/mmc", "cell": {"a": 3.601, "c": 5.694}, "sites": [["Tb", "2c", "1/3", "2/3", 0.25]]}}, "measured": ["Measured at an unlisted temperature: a = 3.601 Å and c = 5.694 Å (Spedding et al., Acta Crystallographica, 1956; COD 9010992). The relaxed volume is 6.3% larger."], "notes_on_the_results": {"notes": ["Relaxed Tb: space group P6_3/mmc, 2 atoms in the primitive cell, 33.99 Å³ per atom, 7.76 g/cm³", "Neighbours: Tb has 12 Tb (6 at 3.58 and 6 at 3.70 Å) [anticuboctahedron].", "Formation energy: 0.000 eV per atom, from hcp Tb (space group P6_3/mmc).", "Magnetism: no moments. No lower state came from starting with parallel or opposed spins. Tb's 4f moment is left out, since its 4f electrons are held in the core.", "Band gap (RPBE): none, so it is a metal. The density of states at the Fermi level, averaged over about 0.1 eV, is 1.92 per eV per atom."]}, "run_times": {"this_calculation": ["Our DFT code, RPBE single point, 6 runs: from 3 s (2 atoms, 196 k-points, spin-polarised) to 20 s (4 atoms, 576 k-points, spin-polarised, light settings) on 4 vCPUs (Intel Xeon), summing to 65 s.", "Our DFT code, RPBE relaxation, 2 runs (2 atoms): 14 s (1,764 k-points, 7 steps) and 18 s (3,888 k-points, 3 steps) on 4 vCPUs (Intel Xeon).", "Our DFT code, RPBE single point with band energies (2 atoms, 847 k-points, bands at 252 k-points): 5 s on 4 vCPUs (Intel Xeon).", "Together these used 6.8 vCPU-minutes."]}}